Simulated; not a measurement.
{"formula": "La8Ir5Ag", "space_group": "I-4", "property": "orbital make-up of the electronic states", "method": {"name": "r²SCAN, with Löwdin's projections of the states", "program": "our DFT code", "known_error": "In our tests on 61 crystals, our DFT code and VASP agreed within 0.05 eV on a centre and 1 point on a share nine times in ten, but another choice of orbitals often changes a share by 10 to 60% of itself, and typically moves a centre by 0.1 eV, or by 0.3 for an early metal's d and 0.7 for a metal's p."}, "notes": ["Our DFT code projects the states on free atoms' orbitals, made orthogonal by Löwdin's method, and our own script averages over energy, so counts and shares are approximate.", "A shell's centre is the mean energy of the middle 80% of its filled states, over all its element's atoms, and its marks are the means around their 10% and 90% points. Its count includes its share of the bonds, so a formally empty shell has one too.", "Energies are from the Fermi level, and states are counted down to −12 eV, or −17 for La 5d. A shell may have gaps between its marks, so its centre is a mean and needn't be a level. Weight in a distant band can pull a mark far out, and the centre too.", "Densities of states are of both spins, and are converged to about 5%, except beside narrow peaks and in dips. Those at the Fermi level are averaged over about 0.1 eV, so beside a steep edge they take in its tail.", "The rest of the states lies in shells that aren't named, such as most elements' outer s, or in no orbital, as between the atoms. Most metals' empty p shells aren't projected on, so their neighbours' counts and shares take in part of that weight.", "The d shell of La is wide enough to take in part of the neighbours' states, so its weight in the filled states and at the Fermi level can be too high.", "The f shell of La is empty in the free atom, so its count is mixed in from other states, and its weight in the filled states and at the Fermi level depends much on the projection.", "These states are calculated without spin–orbit coupling, which would split Ir 5d."], "structure": {"cell": {"a": 9.156, "c": 8.926}, "sites": [["La", "8g", 0.0555, 0.2999, 0.9257], ["La", "8g", 0.0634, 0.1806, 0.3249], ["Ir", "2a", 0, 0, 0], ["Ir", "8g", 0.1359, 0.2448, 0.6234], ["Ag", "2c", 0, 0.5, 0.25]], "relaxed_in": "r²SCAN", "starting_structure": "a calculated one from the Alexandria database"}, "values": {"filled_shells": {"La 5d": {"electrons_per_atom": 2.1, "centre_eV": -2.46, "lower_mark_eV": -3.8, "upper_mark_eV": -0.4}, "La 4f": {"electrons_per_atom": 0.2, "centre_eV": -2.12, "lower_mark_eV": -3.2, "upper_mark_eV": -0.5}, "Ir 5d": {"electrons_per_atom": 8.1, "centre_eV": -2.46, "lower_mark_eV": -3.3, "upper_mark_eV": -1.8}, "Ag 4d": {"electrons_per_atom": 9.7, "centre_eV": -5.6, "lower_mark_eV": -5.7, "upper_mark_eV": -5.5}}, "states_at_the_fermi_level_per_eV_per_atom": 0.27, "mean_states_per_eV_per_atom_in_ranges_from_the_fermi_level": {"−1.5 to 0 eV": 0.38, "−0.3 to 0 eV": 0.4, "0 to 0.3 eV": 0.69, "0 to 1.5 eV": 1.08}, "shares_at_the_fermi_level_percent": {"La 5d": 59, "Ir 5d": 11, "La 4f": 7, "the rest": 22}, "states_at_the_fermi_level_per_eV_per_atom_of_its_element": {"La 5d": 0.28, "La 4f": 0.034, "Ir 5d": 0.083, "Ag 4d": 0.018}}, "ground_state": {"method": "r²SCAN", "program": "our DFT code", "energy_above_hull_meV_per_atom": 9, "magnetic_order": "none"}, "notes_on_the_results": {"notes": ["Within 1.5 eV of the Fermi level the density of states, per eV and atom and averaged over about 0.1 eV, is highest (1.48) at +1.45 eV. Unaveraged, it is under 0.002, as in a gap or a very light band, from about −1.69 to −1.24 eV."]}, "run_times": {"this_property": ["Our DFT code, r²SCAN single point with density of states (14 atoms, 6×6×6 k-mesh, 11×11×11 k-mesh for the density of states): 2.2 min on 16 vCPUs (AMD EPYC)."]}}